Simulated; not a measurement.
{"formula": "BaSm2ZnO5", "space_group": "Pnma", "property": "the electronic and static permittivities, Born charges and optical vibrations at Γ", "method": {"name": "the dielectric response, starting from the crystal as relaxed in PBE+D3", "program": "our DFT code", "run_in": "PBE+D3", "as_run": ["Our DFT code calculated the response to a field and the vibrations at Γ by perturbation theory in PBE+D3, for the relaxed crystal."], "by_quantity": ["birefringence: PBE+D3, of the electrons alone, at long wavelengths; in size", "refractive index: PBE+D3, of the electrons alone, at long wavelengths"], "in_general": "Perturbation theory gives the electronic permittivity and, except in most magnets, the Born charges. Where it can't take the ground state's functional, another stands in. Harmonic vibrations give the ions' part. Against measurements, r²SCAN's electronic permittivity was typically 5% off (HSE06's 2%), at worst 31% high or 66% low, and the top frequency 3%. Across 120 crystals, r²SCAN's static permittivity was typically 4% off below 20, and 21% above. Our DFT code gives the electrons' response and force constants. A repeat uses VASP. Our own scripts take slopes where runs give only forces or Berry phases, impose symmetry and sum rules, find the modes, and apply Gonze and Lee's formulas.", "caveats": ["Our PAW files hold the 4f electrons of Sm in the core, as those of a trivalent ion, so its 4f moments and levels are left out unless a method treats that shell by name."]}, "notes": ["Our DFT code calculated the response to a field and the vibrations at Γ by perturbation theory in PBE+D3, for the relaxed crystal."], "values": {"electronic_permittivity": 4.67, "static_permittivity": 24.1, "refractive_index": 2.16, "birefringence": 0.034, "lowest_optical_vibration_at_Γ_in_cm⁻¹": 43, "highest_vibration_at_Γ_without_the_longitudinal_shift_in_cm⁻¹": 574, "highest_vibration_at_Γ_with_the_longitudinal_shift_in_cm⁻¹": 576}, "structure": {"cell": {"a": 12.558, "b": 5.809, "c": 7.211}, "sites": [["Ba", "4c", 0.0984, 0.25, 0.0777], ["Sm", "4c", 0.2073, 0.25, 0.6188], ["Sm", "4c", 0.4252, 0.25, 0.8992], ["Zn", "4c", 0.3496, 0.25, 0.3086], ["O", "4c", 0.4023, 0.25, 0.5683], ["O", "8d", 0.0649, 0.5057, 0.6688], ["O", "8d", 0.2241, 0.0042, 0.3534]], "relaxed_in": "PBE+D3", "starting_structure": "a measured one from the Crystallography Open Database"}, "notes_on_the_results": {"notes": ["Electronic permittivity ε∞, with the ions held: 4.74 along a, 4.67 along b and 4.59 along c, with a mean of 4.67. Well below the gap and above the vibrations, the mean gives a refractive index of 2.160, and the birefringence is 0.034.", "Born charges in e, as means over directions, with their range over an element's sites: Ba +2.82, Sm +3.82 to +3.93, Zn +2.11, O −2.58 to −2.50.", "Static permittivity, with the ions free and the cell held: 22.0 along a, 29.5 along b and 20.9 along c, with a mean of 24.1. Of the 19.5 that the ions add to the mean, 2.71 comes from the vibration at 62 cm⁻¹ (kinetic energy 77% O and 17% Ba), 2.28 from that at 286 cm⁻¹ (81% O) and 2.14 from that at 194 cm⁻¹ (89% O). The polar vibrations' mean frequency, weighted by what each adds and taken over inverse squares, is 109 cm⁻¹.", "Optical vibrations at Γ, without the longitudinal shift, run from 43 to 574 cm⁻¹, and number 105. The lowest one's kinetic energy is 41% Sm, 28% O and 26% Ba, and the highest one's 99% O. With the field that a long polar wave brings, the highest frequency in any direction is 576 cm⁻¹."]}, "run_times": {"this_calculation": ["Our DFT code, PBE+D3 DFPT Γ-point phonons, permittivity and Born charges with their ground state (36 atoms, 16 k-points, 72-point k-mesh for the field's response in a reduced basis): 10 min on 16 vCPUs (AMD EPYC)."]}}